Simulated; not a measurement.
{"formula": "Li4CoSiO6", "space_group": "C2", "property": "effective masses", "method": {"name": "r²SCAN+U without spin–orbit coupling or phonons, as the bare bands' conductivity masses, averaged over each edge's carriers at 300 K", "program": "The DFT code and BoltzTraP2 26.3.1"}, "notes": ["A carrier's mass is the harmonic mean over directions.", "The distance to the next band is the least at one k-point, among the states within 0.1 eV of the edge.", "A density-of-states mass is that of one band with both spins which would hold as many carriers.", "The moments are held in their order, which a real crystal may have lost at 300 K. Another order, even of nearly the same energy, can halve or double a heavy mass.", "These masses can depend strongly on the U, and with the same U two codes differed by a quarter in one of our tests. Real carriers in such a crystal may hop as small polarons, which are left out.", "Coordinates of k are in the reciprocal axes of the conventional cell.", "The remaining notes are on the crystal's structure and ground state.", "In our tests on oxides, the gap in r²SCAN with a U missed measured ones by 0.5 eV on average, and was about as often too wide as too narrow.", "r²SCAN+U can choose the wrong magnetic order, or give one to a crystal that really has none."], "caution": "Some of these results are doubtful; see the notes after them.", "structure": {"cell": {"a": 4.815, "b": 8.271, "c": 4.954, "beta": 109.55}, "sites": [["Li", "2a", 0, 0, 0], ["Li", "2a", 0, 0.3205, 0], ["Li", "2a", 0, 0.647, 0], ["Li", "2b", 0, 0.1558, 0.5], ["Co", "2b", 0, 0.4875, 0.5], ["Si", "2b", 0, 0.8254, 0.5], ["O", "4c", 0.2088, 0.6649, 0.7186], ["O", "4c", 0.2364, 0.8377, 0.285], ["O", "4c", 0.2428, 0.9722, 0.7197]], "relaxed_in": "r²SCAN+U (U = 2.3 eV on Co)", "starting_structure": "a calculated one from the Open Quantum Materials Database"}, "values": {"electron_mass_mₑ": 14, "electron_masses_by_direction_mₑ": {"at 17° from the normal to the bc plane": 7.4, "along b": 23, "at 17° from c": 25}, "electron_density_of_states_mass_mₑ": 6.6, "effective_density_of_conduction_states_at_300_K_per_cm3": 4.3e+20, "conduction_bottom_at": "zone-boundary point k = (0, 1, 0)", "distance_to_the_next_conduction_band_of_its_spin_eV": 0.63, "distance_to_the_conduction_bottom_of_the_other_spin_eV": 0.31, "hole_mass_mₑ": 2.4, "hole_masses_by_direction_mₑ": {"along [101]": 1.2, "along b": 2.6, "at 3° from [10−1]": 12}, "hole_density_of_states_mass_mₑ": 1.9, "effective_density_of_valence_states_at_300_K_per_cm3": 6.8e+19, "valence_top_at": "zone-boundary point k = (0, 1, 0)", "distance_to_the_next_valence_band_of_its_spin_eV": 0.34, "distance_to_the_valence_top_of_the_other_spin_eV": 0.13}, "ground_state": {"method": "r²SCAN+U", "program": "dft", "energy_above_hull_meV_per_atom": 32, "magnetic_order": "ferromagnetic", "kind_of_order_is_decided_in_this_method": false}, "notes_on_the_results": {"notes": ["The gap of these bands, 1.64 eV, is well under HSE06's, 2.78, but HSE06 can overstate the gaps of such compounds, so either may be the nearer.", "The remaining notes are on the crystal's structure and ground state.", "The magnetic order is undecided, since the lowest states are too close to rank with confidence.", "The gap depends on the order: in r²SCAN+U and on the same k-points, another state, with opposed spins and no net moment, has a gap that is 0.11 eV wider."], "on_the_method": {"known_error": "We have no test on magnets or on bands as narrow as its electrons', whose masses depend strongly on the functional and the U, and whose real carriers often hop as small polarons."}}, "run_times": {"this_property": ["r²SCAN+U single point with band energies, 5 runs (12 atoms, 8×8×8 k-mesh, spin-polarised): from 20 s (bands at 320 k-points) to 50 s (bands at 284 k-points) on 16 vCPUs (Intel Xeon), summing to 2.7 min.", "BoltzTraP2, band interpolation and Boltzmann transport (12 atoms, 6 bands, 686 irreducible k-points): 15 s on 4 vCPUs (Intel Xeon).", "Together these used 44 vCPU-minutes."]}}